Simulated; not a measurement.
{"formula": "Bi3(TeO6)(BO3)", "space_group": "P6_3", "property": "surface energy and band edges", "of": {"face": "(1 0 -1 1)", "terminations": ["BiO, with O at 0.28 Å beneath it as cut", "Bi, with OB at 0.10 Å beneath it as cut"]}, "method": {"name": "r²SCAN on a slab", "program": "dft"}, "notes": ["The cut breaks 10.6 Bi–O (2.30 to 2.50 Å) and 1.2 B–O (1.37 Å) bonds per nm², for the two new faces together.", "The slab's two sides differ, so its energy and stress are their means, and any pair of numbers is in the order of the terminations.", "The slab is bare and stoichiometric. A learned potential (PET-OMat) chose its cut.", "The values leave out spin–orbit coupling.", "The remaining notes are on the crystal's structure and ground state.", "With spin–orbit coupling a gap in r²SCAN is usually too narrow, so it needn't be nearer the real one than the gap without."], "caution": "Some of these results are doubtful; see the notes after them.", "structure": {"cell": {"a": 8.798, "c": 5.87}, "sites": [["Bi", "6c", 0.0491, 0.3466, 0], ["B", "2a", 0, 0, 0.1851], ["Te", "2b", "1/3", "2/3", 0.5275], ["O", "6c", 0.079, 0.1799, 0.6798], ["O", "6c", 0.1249, 0.5842, 0.7161], ["O", "6c", 0.2141, 0.7538, 0.3395]], "relaxed_in": "r²SCAN", "starting_structure": "a measured one from the Crystallography Open Database", "slab": {"atoms": 140, "thickness_A": 23.3, "surface_cell": {"a": 8.8, "b": 10.58, "gamma": 65.4}}}, "values": {"mean_surface_energy_J_per_m2": null, "ionisation_energy_eV": null, "electron_affinity_eV": null}, "ground_state": {"method": "r²SCAN", "program": "dft", "energy_above_hull_meV_per_atom": 0, "magnetic_order": "none"}, "notes_on_the_results": {"notes": ["As cut, the slab has an electric field inside, from a polar cut or from charge that passes between its sides, and it wasn't relaxed. Another termination of this face needn't have one. Such a field tilts a slab's levels, and makes its energy depend on its thickness. So its figures are unreliable, and none is given as a value.", "The remaining notes are on the crystal's structure and ground state.", "Without spin–orbit coupling, a wide gap in r²SCAN of an oxide of Bi is typically within about 10% of the measured edge of absorption."], "on_the_method": {"known_error": "None applies, since it gives no value."}}, "run_times": {"this_property": ["The learned potential PET-OMat, first guess at the structure, which DFT may not use (28 atoms): 12 s on 4 vCPUs (AMD EPYC).", "The learned potential PET-OMat, screening and relaxations of candidate slabs, 6 runs: from 3.0 min (at most 128 atoms, 1 face) to 9.8 min (at most 128 atoms, 11 faces) on 16 vCPUs, summing to 28 min.", "r²SCAN single point, 21 runs: from 8 s (56 atoms, 6 k-points, cell with vacuum) to 21 min (140 atoms, 42 k-points, cell with vacuum) on 16 vCPUs, summing to 58 min.", "r²SCAN single point, 4 runs (28 atoms): from 13 s (45 k-points) to 27 s (48 k-points) on 4 vCPUs (AMD EPYC), summing to 79 s.", "r²SCAN relaxation in a fixed cell, 6 runs (6 k-points, cell with vacuum): from 22 s (56 atoms, 9 steps) to 1.9 min (140 atoms, 9 steps) on 16 vCPUs, summing to 5.4 min.", "r²SCAN single point with band energies, 3 runs (cell with vacuum): from 1.8 min (84 atoms, 12 k-points, bands at 22 k-points) to 7.2 min (140 atoms, 8 k-points, bands at 18 k-points) on 16 vCPUs, summing to 11 min.", "r²SCAN single point with band energies (28 atoms, 36 k-points, bands at 1 k-point): 24 s on 4 vCPUs (Intel Xeon).", "HSE06 single point with band energies (28 atoms, 36 k-points, bands at 4 k-points): 70 s on 16 vCPUs (AMD EPYC).", "HSE06 single point, 3 runs (cell with vacuum): from 80 s (56 atoms, 6 k-points) to 3.0 min (84 atoms, 3 k-points) on 16 vCPUs, summing to 6.2 min.", "Together these used 29 vCPU-hours.", "These runs were for 7 cuts of its faces together."]}}